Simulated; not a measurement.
{"property": "binding of a point defect to a dislocation", "host": "AlAs", "host_structure": "zinc-blende", "dislocation": "perfect 60° dislocation", "burgers_vector": "1/2⟨110⟩, 4.02 Å long", "line": "⟨110⟩", "glide_plane": "{111}", "core": "Al core", "form": "glide set, with a 5/7 ring and a single period (rings as seen along the line)", "defect": "P in place of As", "series": ["Substitutes for As, and its vacancy, at the perfect 60° dislocation (Al core) in AlAs, by defect", "P in place of As at the dislocations of AlAs, by dislocation"], "definition": "The defect's energy in the perfect crystal less that at its best place found at the core, each over the same cell without it, so that a positive value means attraction. The defect is defined by the atoms added and removed, and may take any shape. The main value has the Fermi level at the middle of each method's own gap, and on each side the charge that HSE06 makes stable there, among those found. The cores' own bands keep their filling.", "cell": "A periodic cell of 576 atoms, 16.1 Å long along the line, has two straight dislocations of opposite sign. Each lies 20 Å from the nearest other, and the cell was strained to cancel its mean stress, except along the line. They were begun undissociated, and the cell is too small for widely split partials. The two cores are chemically unlike, and can carry opposite charges, which shifts each one's electrostatic potential. One dislocation takes the defect.", "method": "Plane-wave PAW DFT in our DFT code, at 0 K, with no vibrations or spin–orbit coupling. Every run has a cutoff of 330 eV (the middle of its fade, and below the program's default for many elements), with our DFT code's larger frozen core for As, and Gaussian smearing of 0.01 eV. r²SCAN relaxed the structures, at its own lattice. The values in HSE06 and a dielectric-dependent r²SCAN hybrid (12.1% exact exchange, which is 1/ε∞ in r²SCAN) are single points on those. Each supercell's energy follows our DFT code's search for lower electronic states, magnetic ones included. The reference is a perfect supercell of 576 atoms with the same length along the line. Forces are under 0.02 eV/Å, at the k-point (¼, ¼, ¼). Charged cells have Kumagai and Oba's correction, with r²SCAN's static permittivity (a mean of 10.3), and the two cells are aligned by the potential at the atoms farthest from the cores. A charge counts only where our own test finds its carriers bound to the defect, and not spread through the cell or along a core. A carrier that only a hybrid's own relaxation would trap is missed.", "search": "At the core the learned potential PET-MAD made 57 relaxations, from unlike sites and from random leaps. At each charge of the main search another learned potential relaxed 36 starts. DFT relaxed 24 structures: the lowest of those and some sites picked for their strain or bonding, and at other charges its own lowest and some with a bond opened. The perfect crystal was searched likewise, with 3 in DFT.", "known_errors": "This kind of calculation missed its small check against measurements. In Si, r²SCAN binds neutral O 44% and neutral B 90% more strongly than measured, and neutral Au 53% more weakly, though measurements average over sites. A weaker check of sites, mostly against images of nitride alloys, passed with 9 of 10: in eight cases in GaN, AlN and diamond (four from one experiment) r²SCAN puts the solute on the observed side of the core, as its size alone would, and in GaN it picks the dislocation that gathers more Al, but not the one that gathers more Mg. Binding energies in other hosts, and the charge levels, are unchecked. In 15 repeats, a cell with 1.8 times the atoms changed r²SCAN's binding by 0.025 eV (3%) on average, and by up to 0.08 eV (20%) for a charged dopant in GaAs. In 5, a longer line changed it by 0.016 eV (1%) on average. In 29 random cases, two searches from different seeds, one twice as wide and neither with exchanges of atoms, gave main values within 0.05 eV in 25. For a vacancy and an interstitial in SiC they differed by 0.6 and 0.7 eV (19 and 66%). In 6 cases the energy at some charge differed by over 0.1 eV, so the other charges and the levels are less sure. On 67 bindings in 14 semiconductors, r²SCAN in VASP differed by 0.024 eV (2%) on average, and at most by 0.18 eV (43%), for Cu in InP. That leaves out five in which VASP ended in another spin state, and those in which it gave no value. In 58 tests of r²SCAN, PBEsol and RPBE on small cells, these settings gave forces within 0.5% of those at 600 eV with the default cores.", "charge": {"at_the_core": 0, "in_the_perfect_crystal": 0}, "binding_energy_eV": {"r²SCAN": 0.12, "HSE06": 0.12, "dielectric-dependent r²SCAN hybrid": 0.13}, "agreement": "All find attraction. They span 0.01 eV, or 8% of their mean size.", "by_charge": {"+2": {"r²SCAN at the core": "changes the other dislocation's bonds, probably by passing carriers to it", "r²SCAN in the perfect crystal": "leaves holes in a band"}, "0": {"r²SCAN at the core": "4 Al at 2.34–2.39 Å, 0.0 μB", "r²SCAN in the perfect crystal": "4 Al at 2.40 Å, 0.0 μB", "binding_eV": {"r²SCAN": 0.12, "HSE06": 0.12}}, "−1": {"r²SCAN at the core": "4 Al at 2.33–2.35 Å, 1.0 μB", "r²SCAN in the perfect crystal": "not calculated"}, "−2": {"r²SCAN at the core": "4 Al at 2.32–2.36 Å, 0.0 μB, but not stable while the clean core is neutral, so the core itself may hold these carriers", "r²SCAN in the perfect crystal": "leaves electrons in a band"}}, "charge_levels": {"about": "Transitions between the charges that count, in eV above the perfect crystal's valence edge, so with no shallow, hydrogen-like ones. HSE06 has only the charges that r²SCAN makes stable, or nearly so, in or near its gap, at the core or in the crystal. The core's are given only within the window in which the clean core stays neutral, as judged by the clean array's bands and by opening or forming a bond to trap two carriers, with like trials of one.", "r²SCAN": {"crystal's_gap": 1.81, "in_the_perfect_crystal": "none found", "window": [0.4, 1.21], "at_the_core": {"0/−1": 1.15}, "binding_eV_with_the_Fermi_level_at_the_window's_ends": [0.12, 0.18]}, "HSE06": {"crystal's_gap": 2.09, "in_the_perfect_crystal": "none found", "window": [0.43, 1.48], "at_the_core": {"0/−1": 1.42}, "binding_eV_with_the_Fermi_level_at_the_window's_ends": [0.12, 0.18]}}, "by_place": {"about": "r²SCAN's binding at each unlike place that it relaxed, with the charge 0 there and in the perfect crystal.", "columns": ["x from the core's middle (Å)", "y", "the clean site's volume (% over the crystal's)", "nearest atoms", "binding (eV)"], "rows": [[-0.5, 3.2, -5.9, "4 Al at 2.34–2.39 Å", 0.12], [2.8, 3.2, -4.7, "4 Al at 2.34–2.38 Å", 0.12], [-3.8, 3.0, -2.1, "4 Al at 2.33–2.41 Å", 0.05], [-9.7, 9.5, 0.0, "4 Al at 2.39–2.40 Å", 0.0, "between the dislocations"], [-2.2, -0.3, 1.4, "4 Al at 2.32–2.47 Å", -0.02], [-0.1, -3.4, 15.1, "4 Al at 2.41–2.59 Å", -0.27], [-0.5, 3.4, -5.9, "4 Al at 2.29–2.37 Å", -0.9]]}, "structures_in_r²SCAN": {"about": "Of the main states. Atoms are given in Å from the guest, with z along the line, and at the core y normal to {111}. The crystal's nearest neighbours are 2.46 Å apart. A Löwdin charge depends on its basis, and suits only a comparison of the two places.", "clean_core": {"period_ang": 4.02, "in_8.03_ang_of_line": {"rings_of_3_4_5_or_7_atoms": {"5": 2, "7": 6}, "atoms_without_their_four_usual_neighbours": {"Al bonded to 1 Al and 2 As": 2, "Al bonded to 1 Al and 3 As": 2}}, "shortest_and_longest_bonds_ang": {"Al–As": [2.38, 2.64], "Al–Al": [2.53, 2.53]}, "least_and_greatest_bond_angle_deg": [92, 141]}, "at_the_core": {"ang_from_the_core's_middle": 3.3, "side": "the extra half-plane's (compressed)", "clean_site's_Voronoi_volume_percent_over_the_crystal's": -5.9, "clean_site's_neighbours": {"Al": 4}, "electron's_potential_energy_at_the_clean_site_over_the_far_atoms'_eV": -0.11, "nearest_atoms": "4 Al at 2.34–2.39 Å", "ang_off_its_site": 0.05, "host_atoms_that_moved_over_0.3_bonds": 0, "Lowdin_charge_e": -0.36, "moment_added_to_the_cell_muB": 0.0, "atoms": ["P 0.00 0.00 0.00", "Al 0.33 -2.15 0.85", "Al 2.21 0.79 -0.13", "Al -1.11 0.74 -1.94", "Al -1.12 0.75 1.97", "As -3.29 -0.24 -1.74", "As 3.29 -0.08 1.83", "Al 0.33 -2.25 -3.14", "As -1.18 3.15 -1.94", "As 2.24 3.19 -0.09", "As -1.64 -3.49 0.61", "As 3.28 -0.09 -2.16", "As -1.18 3.16 2.07", "As 0.00 -0.04 3.97", "Al 2.72 -2.45 1.63", "As -3.30 -0.24 2.26", "As 0.00 -0.03 -4.02", "Al -2.87 -2.66 -1.44", "Al 2.73 -2.46 -2.35"]}, "in_the_perfect_crystal": {"nearest_atoms": "4 Al at 2.40 Å", "ang_off_its_site": 0.0, "host_atoms_that_moved_over_0.3_bonds": 0, "Lowdin_charge_e": -0.35, "moment_added_to_the_cell_muB": 0.0, "relaxation_volume_from_the_cell's_pressure_ang3": -5.0, "atoms": ["P 0.00 0.00 0.00", "Al 0.00 -2.40 0.00", "Al 2.26 0.80 0.00", "Al -1.13 0.80 -1.96", "Al -1.13 0.80 1.96", "As -1.15 3.26 -2.00", "As -1.15 3.26 2.00", "As 1.15 -3.26 2.00", "As 2.31 3.26 0.00", "As -3.46 0.00 -2.00", "As 3.46 0.00 2.00", "As -3.46 0.00 2.00", "As 3.46 0.00 -2.00", "As 1.15 -3.26 -2.00", "As -2.31 -3.26 0.00", "As 0.00 0.00 4.00", "As 0.00 0.00 -4.00"]}}, "run_times": ["r²SCAN relaxation of the host alone in the dipole's cell, with a search for lower electronic states, in our DFT code (576 atoms): 31 s on one H100.", "a search of a defect's sites and shapes, with the learned potential PET-MAD, 2 runs (576 atoms): 243 to 254 s each on 16 vCPUs (AMD EPYC 9755, Intel Xeon).", "r²SCAN relaxation of the defect in the dipole's cell, with a search for lower electronic states, in our DFT code, 24 runs (576 atoms): 29 to 199 s each on one H100.", "relaxations with a learned potential, and not DFT, 7 runs (576 atoms): 2 to 9 s each on one shared H100.", "r²SCAN relaxation of the host after the guest has left, in the dipole's cell, with a search for lower electronic states, in our DFT code, 4 runs (576 atoms): 34 to 40 s each on one H100.", "HSE06 single point of the defect in the dipole's cell, with a search for lower electronic states, in our DFT code, 4 runs (576 atoms): 50 to 61 s each on one H100.", "HSE06 single point of the host alone in the dipole's cell, with a search for lower electronic states, in our DFT code (576 atoms): 49 s on one H100.", "r²SCAN relaxation of carriers that the clean core traps, in the dipole's cell, with a search for lower electronic states, in our DFT code, 6 runs (576 atoms): 59 to 169 s each on one H100.", "HSE06 single point of carriers that the clean core traps, in the dipole's cell, with a search for lower electronic states, in our DFT code, 3 runs (576 atoms): 52 to 53 s each on one H100.", "dielectric-dependent r²SCAN hybrid single point of the defect in the dipole's cell, with a search for lower electronic states, in our DFT code (576 atoms): 71 s on one H100.", "dielectric-dependent r²SCAN hybrid single point of the host alone in the dipole's cell, with a search for lower electronic states, in our DFT code (576 atoms): 70 s on one H100.", "r²SCAN relaxation of the host alone in the perfect supercell, with a search for lower electronic states, in our DFT code (576 atoms): 24 s on one H100.", "r²SCAN relaxation of the defect in the perfect supercell, with a search for lower electronic states, in our DFT code, 3 runs (576 atoms): 25 to 36 s each on one H100.", "HSE06 single point of the defect in the perfect supercell, with a search for lower electronic states, in our DFT code (576 atoms): 51 s on one H100.", "HSE06 single point of the host alone in the perfect supercell, with a search for lower electronic states, in our DFT code (576 atoms): 50 s on one H100.", "dielectric-dependent r²SCAN hybrid single point of the defect in the perfect supercell, with a search for lower electronic states, in our DFT code (576 atoms): 70 s on one H100.", "dielectric-dependent r²SCAN hybrid single point of the host alone in the perfect supercell, with a search for lower electronic states, in our DFT code (576 atoms): 72 s on one H100."]}